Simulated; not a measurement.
{"formula": "GeSi15", "space_group": "P-1", "property": "surface energy and band edges", "of": {"face": "(1 1 3)", "termination": "GeSi15, with GeSi15 at 0.79 Å beneath it as cut"}, "method": {"name": "r²SCAN on a slab, with HSE06 for the band edges that are marked so", "program": "dft", "known_error": "In our tests on ten faces, ionisation energies were on average 0.4 eV off in HSE06 and 0.8 in r²SCAN, and up to 1.1 and 1.7 too low (MgO), and seven faces' affinities 0.3 and 0.4 eV off on average, and up to 0.9 and 1.2; the surface energy is untested."}, "notes": ["The band edges are the crystal's own, and leave out the face's states in the gap.", "The cut breaks 6.8 Si–Si (2.36 Å) and 1.0 Ge–Si (2.39 Å) bonds per nm², for the two new faces together.", "The slab is bare and stoichiometric. A learned potential (PET-OMat) chose its cut and starting positions, from which r²SCAN relaxed it, with its middle held. A reconstruction may have been missed."], "caution": "Some of these results are doubtful; see the notes after them.", "structure": {"cell": {"a": 8.628, "b": 9.451, "c": 9.451, "alpha": 70.53, "beta": 68.59, "gamma": 68.58}, "sites": [["Ge", "2i", 0.1288, 0.4033, 0.0324], ["Si", "2i", 0.1255, 0.1518, 0.0313], ["Si", "2i", 0.1255, 0.4058, 0.2857], ["Si", "2i", 0.1242, 0.657, 0.2814], ["Si", "2i", 0.1247, 0.9062, 0.5314], ["Si", "2i", 0.1262, 0.1561, 0.7804], ["Si", "2i", 0.1254, 0.6566, 0.5306], ["Si", "2i", 0.1254, 0.9069, 0.7806], ["Si", "2i", 0.3741, 0.7181, 0.094], ["Si", "2i", 0.3739, 0.9688, 0.3436], ["Si", "2i", 0.3753, 0.4688, 0.5934], ["Si", "2i", 0.3755, 0.7197, 0.8431], ["Si", "2i", 0.3754, 0.2176, 0.3454], ["Si", "2i", 0.3764, 0.2183, 0.5944], ["Si", "2i", 0.3756, 0.9673, 0.0938], ["Si", "2i", 0.3791, 0.47, 0.841]], "relaxed_in": "r²SCAN", "starting_structure": "a calculated one from the Open Quantum Materials Database", "slab": {"atoms": 192, "thickness_A": 18.9, "surface_cell": {"a": 10.21, "b": 20.42, "gamma": 81.8}}}, "values": {"surface_energy_J_per_m2": 1.53, "ionisation_energy_eV": 5.03, "electron_affinity_eV": 4.27, "ionisation_energy_hse06_eV": 5.24, "electron_affinity_hse06_eV": 4.12, "gap_at_face_eV": 0.36, "filled_surface_states_above_valence_top_eV": 0.13, "empty_surface_states_below_conduction_bottom_eV": 0.27, "tensile_surface_stress_averaged_over_directions_N_per_m": 1.6, "outer_atoms_move_out_from_slab_middle_A": {"Si": {"least": -0.92, "greatest": 0.54}, "Ge": 0.63}}, "ground_state": {"method": "r²SCAN", "program": "dft", "energy_above_hull_meV_per_atom": 2, "magnetic_order": "none"}, "notes_on_the_results": {"notes": ["Relaxing forms new Si–Si bonds of 2.43 Å in place of severed ones.", "It moves Si atoms by up to 1.4 Å, so the values are of a face that has rearranged, and may no longer end as it was cut.", "The remaining notes are on the crystal's structure and ground state.", "At its size, the gap in r²SCAN is typically 20 to 40% too narrow, by our tests, and can be under half the real one."]}, "run_times": {"this_property": ["The learned potential PET-OMat, first guess at the structure, which DFT may not use (32 atoms): 10 s on 4 vCPUs (AMD EPYC).", "The learned potential PET-OMat, screening and relaxations of candidate slabs, 4 runs: from 92 s (at most 128 atoms, 1 face) to 9.5 min (at most 128 atoms, 17 faces) on 16 vCPUs, summing to 15 min.", "r²SCAN relaxation in a fixed cell, 9 runs (cell with vacuum): from 2.0 min (128 atoms, 6 k-points, 9 steps) to 6.2 min (128 atoms, 8 k-points, 20 steps) on 16 vCPUs, summing to 29 min.", "r²SCAN single point, 12 runs: from 22 s (128 atoms, 2 k-points, cell with vacuum) to 4.2 min (192 atoms, 16 k-points, cell with vacuum) on 16 vCPUs (AMD EPYC), summing to 26 min.", "r²SCAN single point with band energies, 3 runs: from 10 s (32 atoms, 36 k-points, bands at 1 k-point) to 5.8 min (192 atoms, 16 k-points, bands at 14 k-points, cell with vacuum) on 16 vCPUs (AMD EPYC), summing to 12 min.", "HSE06 single point with band energies (32 atoms, 18 k-points, bands at 5 k-points): 31 s on 32 vCPUs (AMD EPYC).", "HSE06 single point, 3 runs (128 atoms, cell with vacuum): from 3.5 min (2 k-points) to 7.7 min (4 k-points) on 16 vCPUs (AMD EPYC), summing to 15 min.", "Together these used 26 vCPU-hours.", "These runs were for 3 cuts of its faces together."]}}